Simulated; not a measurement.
{"formula": "Ti3PtGa2", "space_group": "P4/mmm", "property": "electric field gradients and quadrupole couplings", "method": {"name": "r²SCAN", "program": "dft", "known_error": "These runs use the DFT code's usual PAW data, as the ground state did."}, "notes": ["The gradients are for atoms at rest. Vzz is the tensor's principal value of largest size. A coupling is the size of eQVzz/h, for the isotope's tabulated quadrupole moment Q (Stone, IAEA, INDC(NDS)-0833, 2021). A site's number counts its element's sites in the structure's order.", "Spin–orbit coupling is left out, which can move the gradients at and beside Pt. In our tests it moved some heavy elements' by next to nothing, and Bi's in Bi₂Se₃ by over half.", "We haven't compared a gradient at Pt with measurement, so the known error doesn't cover it.", "The gradients are those of the magnetic state, whose order, uneven filling of the orbitals or slight distortion can give a site a gradient or an asymmetry that the structure's symmetry forbids. Where it makes a site's atoms differ, the largest is given. An NQR line leaves out the hyperfine field of that order, which would split it.", "The remaining notes are on the crystal's structure and ground state.", "r²SCAN can give a metal moments that are too large, or that the real one lacks, and can choose the wrong order."], "caution": "Some of these results are doubtful; see the notes after them.", "structure": {"cell": {"a": 2.81, "c": 11.774}, "sites": [["Ti", "1a", 0, 0, 0], ["Ti", "2g", 0, 0, 0.336], ["Pt", "1d", 0.5, 0.5, 0.5], ["Ga", "2h", 0.5, 0.5, 0.1673]], "relaxed_in": "r²SCAN", "starting_structure": "a calculated one from the Alexandria database"}, "values": {"sites": {"Ti1": {"Vzz_1e21_V_per_m2": 2.92, "asymmetry": 0.0, "isotope": "49Ti", "quadrupole_coupling_size_MHz": 17.5, "highest_NQR_line_MHz": 3.74}, "Ti2": {"Vzz_1e21_V_per_m2": 0.82, "asymmetry": 0.0, "isotope": "49Ti", "quadrupole_coupling_size_MHz": 4.91, "highest_NQR_line_MHz": 1.05}, "Pt": {"Vzz_1e21_V_per_m2": -11.8, "asymmetry": 0.0, "Vzz_axis": "along c"}, "Ga": {"Vzz_1e21_V_per_m2": -8.93, "asymmetry": 0.0, "isotope": "69Ga", "quadrupole_coupling_size_MHz": 36.9, "highest_NQR_line_MHz": 18.5}}}, "ground_state": {"method": "r²SCAN", "program": "dft", "energy_above_hull_meV_per_atom": 19, "magnetic_order": "antiferromagnetic"}, "notes_on_the_results": {"notes": ["By Löwdin's projections in the DFT code, Pt's d orbitals hold 8.88 electrons, and dxy + dx²−y² − (dxz + dyz)/2 − dz² is −0.03, with z along the axis of Vzz. These counts move charge from anions to cations, so they compare only between sites with like neighbours, and to about 0.03 electron. A positive imbalance makes Vzz more positive, but uneven p orbitals, which aren't counted, often outweigh it.", "The gradient at Pt is what is left of large parts that cancel.", "At Ti1, Ti2 and Ga, a coarser mesh of k-points may change the gradient by up to a quarter, or by 0.04 × 10²¹ V/m² where it is small."]}, "run_times": {"this_property": ["r²SCAN single point with electric field gradients (12 atoms, 1,024 k-points, spin-polarised): 3.0 min on 4 vCPUs (Intel Xeon).", "r²SCAN single point with electric field gradients on a coarser k-mesh as a check (12 atoms, 676 k-points, spin-polarised): 99 s on 4 vCPUs (Intel Xeon).", "r²SCAN single point (12 atoms, 1,024 k-points, spin-polarised): 57 s on 16 vCPUs (AMD EPYC).", "Together these used 34 vCPU-minutes."]}}